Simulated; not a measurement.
{"fragment": "iPr-amd", "formula": "C8H17N2", "abbreviations": {"iPr-amd": "N,N'-diisopropylacetamidinate, C8H17N2"}, "face": "θ-CuAl₂(001)", "about": "Part of a network of reactions for the thermal atomic layer deposition of CuAl2 on itself. The slab was cut from the crystal at rev-vdW-DF2's lattice (a = 6.044, c = 4.870 Å), and is 7.1 Å thick, with its lowest 55% of atoms held and Al outermost. In rev-vdW-DF2 it had the lowest surface energy of 29 endings of 9 low-index faces that aren't polar, each in its smallest cell, at chemical potentials midway between those of the film's equilibria with its two neighbouring solids. In rev-vdW-DF2's tests of this slab with Cl, CO and an adatom, a finer k-mesh than the energies' moved an energy of adsorption by up to 0.07 eV (5.8%), a wider cell (where the site was the same) by 0.02 eV (1.8%), and more held layers by 0.10 eV (8.0%), where the percentages are of those energies' mean size. The film is taken to be this form of the crystal, though it may grow in another, or be amorphous.", "method": "Plane-wave PAW DFT. rev-vdW-DF2 made the structures and vibrations, from starts that learned potentials proposed, and r²SCAN+rVV10, optB88-vdW and RPBE are single points on those structures. optB88-vdW is close kin to rev-vdW-DF2, so their agreement shows little, and RPBE has no dispersion, so it binds large fragments too weakly. A star marks what is adsorbed. Each fragment is alone in its cell on a clean face, where a film that grows is crowded and rough. Energies are electronic, with no zero-point energy unless they say so. The slab is Al80Cu30, with its lowest 60 atoms held, in a cell of 1.83 nm² by 25 Å, with a dipole correction. Its k-mesh is 2×2 shifted for structures and 3×3 for energies, which are extrapolated from a Gaussian smearing of 0.2 eV. Each energy had a search for lower electronic states. rev-vdW-DF2's also tested for a magnet, and the other methods have spin only where it found one. Free molecules and solids were relaxed in rev-vdW-DF2 too, in cells and meshes of their own, and each method has one cutoff for them and the slab. Atoms count as bonded within 1.22 times the sum of their covalent radii plus 0.1 Å, and hollows of different stacking aren't told apart. Wavenumbers are with the slab held still, so by the reduced mass the stretch of a bond to one of its atoms is too low, by up to about half where that atom is much the lighter.", "search": "The learned potential PET-MAD relaxed 112 starts, which were made by docking it at random sites. It then tried 96 changes to the lowest. Another learned potential relaxed 144 more starts. DFT relaxed 4 of the proposed structures.", "known_errors": ["Against 9 binding energies of H, O and small molecules on Ru, Rh and Ir, derived from measurements, the mean absolute error was 0.33 eV (29% of the mean size) in rev-vdW-DF2, 0.49 (43%) in r²SCAN+rVV10, 0.33 (29%) in optB88-vdW and 0.29 (25%) in RPBE. In rev-vdW-DF2, all of them were too strong. RPBE's error is mostly that of NH₃ and two alkanes, which it binds too weakly or not at all. In rev-vdW-DF2, 7 differences between them of over 0.2 eV (0.61 on average) were 25% off, and 100% had the right sign. So rev-vdW-DF2 missed our pass mark (0.2 eV and 25%, with differences under 50% off and 85% right in sign). Trends between faces are barely tested. No measured case had a halogen, a precursor or a large ligand, or was on Mo or a compound.", "A random 75 early fragments were searched again, about three times as hard and from another seed. In rev-vdW-DF2 that found a state over 0.1 eV lower (3% of a mean formation energy) in 6 of them, by at most 0.8 eV. The larger ones among them had had about 50 to 65 starts on PET-MAD, where later ones have 112."], "first_starts_that_became_something_else_on_PET-MAD": {"CH3CH(CH3)NC(CH3)NC(CH3)CH3* + H*": 1}, "formation_energy_eV": {"reaction": "8 CH4(g) + 2 NH3(g) → iPr-amd* + 10.5 H2(g)", "rev-vdW-DF2": 4.77, "r²SCAN+rVV10": 5.66, "optB88-vdW": 4.51, "RPBE": 7.7, "range": "3.19 eV, 56% of their mean size (1.15 eV without RPBE)", "signs": "agree"}, "in_rev-vdW-DF2": {"bonded": "N to 1 Al (×2)", "bonds_to_the_slab_Å": {"N6–Al(s)": [1.96], "N17–Al(s)": [1.96]}, "own_bonds_Å": {"C1–C5": 1.51, "C5–N6": 1.34, "N6–C7": 1.49, "C7–C9": 1.53, "C7–C13": 1.53, "C5–N17": 1.34, "N17–C18": 1.49, "C18–C20": 1.53, "C18–C24": 1.53}, "bader_charge_e": -1.01, "bader_charges_e": {"C1": 0.02, "C5": 1.01, "N6": -1.35, "C7": 0.32, "C9": 0.02, "C13": 0.02, "N17": -1.35, "C18": 0.32, "C20": 0.02, "C24": 0.02}, "work_function_eV": {"clean": 4.06, "with_it": 3.4}, "largest_move_of_a_slab_atom_Å": 0.54, "poses_and_their_eV_above_it_on_the_structures_mesh": [["N to 1 Al (×2)", 0.0], ["C to 2 Al; N to 2 Al (×2)", 0.13], ["C to 1 Al; N to 1 Al; N to 2 Al", 0.24]], "structure_Å": "C1 0.00 0.00 4.40; H2 -0.98 -0.06 4.87; H3 0.53 -0.95 4.60; H4 0.56 0.81 4.88; C5 -0.11 0.20 2.91; N6 -1.12 -0.37 2.23; C7 -2.24 -1.10 2.90; H8 -2.82 -1.48 2.04; C9 -1.84 -2.36 3.67; H10 -2.72 -3.01 3.77; H11 -1.07 -2.93 3.12; H12 -1.46 -2.16 4.69; C13 -3.22 -0.19 3.66; H14 -4.13 -0.76 3.88; H15 -2.83 0.20 4.61; H16 -3.50 0.67 3.03; N17 0.84 0.90 2.26; C18 2.08 1.40 2.93; H19 2.70 1.72 2.06; C20 1.87 2.68 3.74; H21 2.85 3.11 3.98; H22 1.31 3.41 3.14; H23 1.33 2.52 4.69; C24 2.94 0.33 3.62; H25 2.60 0.08 4.63; H26 3.97 0.71 3.70; H27 2.97 -0.59 3.01; Al(s) -1.14 -0.59 0.29; Al(s) 0.97 1.38 0.37"}, "run_times": ["a search for a fragment's poses with the learned potential PET-MAD (137 atoms): 1,152 s on 16 vCPUs (AMD EPYC).", "relaxations with a learned potential, and not DFT (137 atoms): 39 s on one shared H100.", "rev-vdW-DF2 relaxation of a slab, 5 runs (110 to 137 atoms): 31 to 382 s each on 16 vCPUs (AMD EPYC, Intel Xeon).", "rev-vdW-DF2 single point on a slab, with a search for lower electronic states, 3 runs (110 to 137 atoms): 31 to 712 s each on 16 vCPUs (AMD EPYC, Intel Xeon).", "r²SCAN+rVV10 single point on a slab, with a search for lower electronic states, 2 runs (110 to 137 atoms): 165 to 229 s each on 16 vCPUs (AMD EPYC).", "optB88-vdW single point on a slab, with a search for lower electronic states, 2 runs (110 to 137 atoms): 66 to 140 s each on 16 vCPUs (AMD EPYC, Intel Xeon).", "RPBE single point on a slab, with a search for lower electronic states, 2 runs (110 to 137 atoms): 41 to 178 s each on 16 vCPUs (AMD EPYC, Intel Xeon).", "rev-vdW-DF2 force constants of an adsorbate by finite differences in the DFT code, 5 runs (137 atoms): 665 to 2,123 s each on 16 vCPUs (AMD EPYC, Intel Xeon)."]}